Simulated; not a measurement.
{"formula": "SrPt4Ga6", "space_group": "P-6m2", "property": "relaxed structure and formation energy", "method": {"name": "r²SCAN", "program": "our DFT code", "known_error": "On alloys and other crystals with few anions or none in our tests, it missed measured formation enthalpies by 0.05 eV per atom and volumes by 1.5% on average. Its competing phases and elements may have used any of our builds. Put on one zero, their energies agreed within 0.13 meV per atom in nine of ten, but about one magnetic run in fifty ended in another state."}, "notes": ["A learned potential took the relaxation's first steps, and DFT finished it. No distortion of lower symmetry was looked for, except any that an order of spins or orbitals brings, so the crystal may be unstable against one.", "The values with spin–orbit coupling rest on a further run, with no atom moved. All the others leave it out. In our tests on six compounds, our DFT code and VASP differed by 0.01 eV per atom on average in the coupling's effect on the formation energy.", "The hull is built from a list of measured and predicted phases of these elements, in the same method. Most of those were relaxed by a learned potential and then loosely by DFT, which in a few left the potential's cell as it was.", "In our tests the cohesive energies of 22 transition metals missed by 0.4 eV per atom on average, and a compound carries its elements' errors in proportion.", "The states at the Fermi level are averaged over about 0.1 eV.", "A label such as Pt1 counts that element's sites, in the structure's order.", "The formation energy is relative to fcc Sr (ferromagnetic in r²SCAN, unlike the real metal; the moments lower that metal by about 8 meV per Sr atom), fcc Pt and α-Ga.", "Our list of phases has no other structure of this formula, so none was compared."], "structure": {"cell": {"a": 7.372, "c": 4.056}, "sites": [["Sr", "1a", 0, 0, 0], ["Pt", "1c", "1/3", "2/3", 0], ["Pt", "3k", 0.7954, 0.2046, 0.5], ["Ga", "3j", 0.5331, 0.4669, 0], ["Ga", "3k", 0.1972, 0.8028, 0.5]], "relaxed_in": "r²SCAN", "before_relaxation": {"source": "a calculated one from the Alexandria database", "space_group": "P-6m2", "cell": {"a": 7.425, "c": 4.122}, "sites": [["Sr", "1a", 0, 0, 0], ["Pt", "1c", "1/3", "2/3", 0], ["Pt", "3k", 0.7963, 0.2037, 0.5], ["Ga", "3j", 0.5344, 0.4656, 0], ["Ga", "3k", 0.1973, 0.8027, 0.5]]}}, "values": {"formation_energy_eV_per_atom": -0.766, "energy_above_hull_meV_per_atom": 8, "cohesive_energy_eV_per_atom": 4.54, "band_gap_eV": 0.0, "states_at_fermi_level_per_eV_per_atom": 0.38, "unenhanced_sommerfeld_coefficient_mJ_per_K2_per_mol_of_atoms": 0.89, "density_g_per_cm3": 11.19, "volume_Å3_per_atom": 17.35, "magnetic_order": "none", "formation_energy_with_spin_orbit_eV_per_atom": -0.747, "band_gap_with_spin_orbit_eV": 0.0, "states_at_fermi_level_with_spin_orbit_per_eV_per_atom": 0.37, "dimensions_of_bonding": 3, "is_polar": false, "nearest_neighbours_Å": {"Pt–Ga": 2.55, "Sr–Ga": 3.23}, "neighbours": {"Sr": "12 Ga (6 at 3.23 and 6 at 3.71 Å) and 6 Pt at 3.31 Å", "Pt1": "9 Ga (3 at 2.55 and 6 at 2.67 Å) [tricapped trigonal prism]", "Pt2": "6 Ga (2 at 2.57 and 4 at 2.63 Å), 2 Pt at 2.85 Å and 2 Sr at 3.31 Å", "Ga1": "5 Pt (1 at 2.55 and 4 at 2.63 Å), 6 Ga (2 at 2.95 and 4 at 3.03 Å) and 2 Sr at 3.71 Å", "Ga2": "4 Pt (2 at 2.57 and 2 at 2.67 Å), 6 Ga (2 at 3.01 and 4 at 3.03 Å) and 2 Sr at 3.23 Å"}, "lowest_mixture_of_other_formulas": [{"formula": "SrPt3Ga5", "space_group": "Pnma", "share_of_atoms": 0.545, "formation_energy_eV_per_atom": -0.788, "structure_is_by_analogy": true}, {"formula": "PtGa2", "space_group": "Fm-3m", "share_of_atoms": 0.273, "formation_energy_eV_per_atom": -0.63, "structure_is_from": "the Materials Project"}, {"formula": "SrPt3Ga2", "space_group": "P6/mmm", "share_of_atoms": 0.182, "formation_energy_eV_per_atom": -0.947, "structure_is_by_analogy": true}], "energy_above_that_mixture_meV_per_atom": 8}, "notes_on_the_results": {"notes": ["The relaxed crystal is itself among the listed phases, one from Alexandria.", "No lower state came from starting with parallel spins."]}, "run_times": {"relaxation_and_ground_state": ["The learned potential PET-MAD, first guess at the structure, which DFT may not use (11 atoms): 13 s on 4 vCPUs (AMD EPYC).", "Our DFT code, r²SCAN single point, 5 runs (11 atoms): from 12 s (225 k-points, light settings) to 28 s (588 k-points) on 4 vCPUs (AMD EPYC), summing to 98 s.", "Our DFT code, r²SCAN relaxation, 2 runs (11 atoms): 16 s (250 k-points, 6 steps) and 16 s (588 k-points, 5 steps) on 16 vCPUs (AMD EPYC).", "Our DFT code, r²SCAN single point with band energies (11 atoms, 270 k-points, bands at 120 k-points): 17 s on 16 vCPUs (AMD EPYC).", "Our DFT code, r²SCAN single point with density of states (11 atoms, 112 k-points, 896-point k-mesh for the density of states): 26 s on 4 vCPUs (AMD EPYC).", "Our DFT code, r²SCAN+SOC single point with density of states (11 atoms, 112 k-points, 896-point k-mesh for the density of states): 25 s on 16 vCPUs (AMD EPYC).", "Together these used 29 vCPU-minutes."]}}